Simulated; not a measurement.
{"fragment": "MoF6", "formula": "MoF6", "covered_by": "CH3*, 6 in the cell, or 5.4 a nm²", "face": "Mo(321)", "about": "Part of a network of reactions for the thermal atomic layer deposition of Mo on itself. The slab was cut from the crystal at rev-vdW-DF2's lattice (a = 3.149 Å), and is 8.2 Å thick, with its lowest 45% of atoms held. It has narrow (110) terraces, between close-packed steps. In rev-vdW-DF2's tests of this slab with Cl, CO and an adatom, a finer k-mesh than the energies' moved an energy of adsorption by up to 0.02 eV (0.9%), a wider cell (where the site was the same) by 0.010 eV (0.5%), and more held layers by 0.007 eV (0.4%), where the percentages are of those energies' mean size.", "method": "Plane-wave PAW DFT in our DFT code. rev-vdW-DF2 made the structures and vibrations, from starts that learned potentials proposed, and r²SCAN+rVV10, optB88-vdW and RPBE are single points on those structures. optB88-vdW is close kin to rev-vdW-DF2, so their agreement shows little. RPBE has no dispersion, so it binds large fragments too weakly, to the slab and to each other. A star marks what is adsorbed. Energies are electronic, with no zero-point energy unless they say so. PET-MAD ran with D3 dispersion. The slab is Mo66, with its lowest 30 atoms held, in a cell of 1.11 nm² by 27.5 Å, with a dipole correction. Its k-mesh is 2×2 shifted for structures and 3×3 for energies, which are extrapolated from a Gaussian smearing of 0.2 eV. Each energy had a search for lower electronic states. rev-vdW-DF2's also tested for a magnet, and the other methods have spin only where it found one. In a bond or a structure the slab's atoms are marked (s) and the layer's (l), and z is from the slab's highest atom under the layer alone. Atoms count as bonded within 1.22 times the sum of their covalent radii plus 0.1 Å, and hollows of different stacking aren't told apart. Wavenumbers are with the slab held still, so by the reduced mass the stretch of a bond to one of its atoms is too low, by up to about half where that atom is much the lighter. The layer is held still too, so the stretch of a heavy atom's bond to one of its light atoms can be several times too low. The layer's copies are spectators, and whatever the equation names is added to them. Every structure has that same count, which stay whole on the slab but are arranged anew, and its energy is taken against the layer alone, as its own search arranged it, which needn't be the lowest way. What is added can squeeze the spectators into the rest of a small cell, which can cost more than on a wide face at this coverage. Only a metal atom that is added, bare or in a complex, may bond to spectators, and not if one of its ligands is their like. Any other bond to one counts as another species, and so as another step. Whether such a layer would form, or last at a process's temperature, isn't tested here.", "the_layer_alone_in_rev-vdW-DF2": {"copies_by_their_bonds": {"C to 3 Mo": 3, "C to 2 Mo": 3}}, "known_errors": ["Against 9 binding energies of H, O and small molecules on Ru, Rh and Ir, derived from measurements, the mean absolute error was 0.33 eV (29% of the mean size) in rev-vdW-DF2, 0.49 (43%) in r²SCAN+rVV10, 0.33 (29%) in optB88-vdW and 0.29 (25%) in RPBE. In rev-vdW-DF2, all of them were too strong. RPBE's error is mostly that of NH₃ and two alkanes, which it binds too weakly or not at all. In rev-vdW-DF2, 7 differences between them of over 0.2 eV (0.61 on average) were 25% off, and 100% had the right sign. So rev-vdW-DF2 missed our pass mark (0.2 eV and 25%, with differences under 50% off and 85% right in sign). Trends between faces are barely tested. No measured case had a halogen, a precursor or a large ligand, or was on Mo or a compound.", "In all 26 whole reactions that were checked against tabulated enthalpies (of metal halides, carbonyls and RuO₄), all four methods put the way from the gaseous precursor to the film too far uphill, by a mean 1.6 to 1.9 eV a molecule (47% to 57% of the mean size). Their spread doesn't show this error, and how it's shared among the steps is unknown.", "That check is of clean faces. Among spectators only two values were checked, water's binding among O on Ru and CO's barrier to burning among O on Rh (with 0.44 of a layer, against the measured 0.5), and the mean absolute error was 0.18 eV (20% of the mean size) in rev-vdW-DF2, 0.33 (37%) in r²SCAN+rVV10, 0.18 (21%) in optB88-vdW and 0.27 (30%) in RPBE. These are too few for a pass.", "A lower arrangement may exist. A fragment that is no step's reactant has seldom had such a start.", "Of 161 random states and tops on covered faces, a search twice as long from another seed found one lower by over 0.1 eV for 29 (18%), by 1.12 eV at most, and only a higher one for 25. It found one for 1 of the 2 that had none.", "In 14 random cases with no spin in the narrower cells, VASP's r²SCAN+rVV10 gave the saddles' heights over their two ends within 0.008 eV of this program's on average (1.0% of their mean size), and 0.04 eV at worst."], "search": "The learned potential PET-MAD relaxed 56 starts, and then 32 changes to the lowest. The starts brought the free molecule down onto the layer or into a hole in it, or took its poses from the clean face, so a lower form may lie behind a barrier. Some were set aside, as it broke up (14 starts). Another learned potential relaxed the lowest again. DFT relaxed 4 of the proposed structures.", "reaction": "MoF6(g) → MoF6*", "its_energy_eV": {"covered": {"rev-vdW-DF2": -3.43, "r²SCAN+rVV10": -4.2, "optB88-vdW": -3.6, "RPBE": -1.65, "range": "2.55 eV, 79% of their mean size (0.77 eV without RPBE)", "signs": "agree"}}, "entrance": "PET-MAD pressed the molecule through the layer onto the slab and lifted it off in several ways, and DFT relaxed only the highest point of the lowest one or two, with the height of its centre held and springs that keep its bonds from stretching far, which can raise it. A point whose layer then moved by over 0.8 Å is passed over, so the easiest way in may be lower. It lay 4.4 Å from the slab, and at -0.86 eV against the free molecule in rev-vdW-DF2. So no clear barrier over the gas was seen, but the potential may hide one further in. The layer moved by up to 0.3 Å in that relaxation, so a point further in may lie higher.", "in_rev-vdW-DF2": {"bonded": "Mo to 3 Mo; F to 2 Mo (×3)", "bonds_to_the_slab_Å": {"Mo1–Mo(s)": [2.52, 3.14, 3.35], "F5–Mo(s)": [2.13, 2.25], "F6–Mo(s)": [2.23, 2.24], "F7–Mo(s)": [2.17, 2.18]}, "own_bonds_Å": {"Mo1–F2": 1.89, "Mo1–F3": 1.87, "Mo1–F4": 1.9, "Mo1–F5": 2.29, "Mo1–F6": 2.21, "Mo1–F7": 2.36}, "bader_charge_e": -1.99, "bader_charges_e": {"Mo1": 1.97, "F2": -0.62, "F3": -0.57, "F4": -0.63, "F5": -0.7, "F6": -0.73, "F7": -0.7}, "work_function_eV": {"the_layer_alone": 3.72, "with_it": 4.91}, "wavenumbers_cm-1": "49 67 90 118 123 135 161 172 183 211 230 278 286 294 306 350 381 394 570 601 636", "to_the_nearest_spectators_Å": ["F4–H(l) 2.12", "F5–H(l) 2.49", "F2–H(l) 2.50"], "structure_Å": "Mo1 0.00 0.00 2.03; F2 0.23 -1.84 2.40; F3 0.76 0.63 3.62; F4 -1.74 0.49 2.61; F5 2.27 0.01 1.72; F6 -1.41 -1.04 0.68; F7 0.46 2.29 1.66; Mo(s) -1.76 0.64 -0.75; Mo(s) 0.25 -1.38 -0.78; Mo(s) 1.16 1.02 0.04; Mo(s) 3.27 -0.84 0.04; Mo(s) -0.90 2.90 0.07; H(l) -2.05 2.55 2.23; H(l) 3.54 1.91 0.75; H(l) -1.32 -3.63 1.58"}, "notes": ["On the clean face it relaxed to MoF4* + 2 F*."], "doubts": ["Some of these results are doubtful; see the notes after them."], "notes_on_the_results": {"doubts": ["On PET-MAD 14 of 56 starts of MoF6* broke up, so it may split where it reaches the slab, as most of those starts put it in a ready hole in the layer. Its state is only the lowest that stayed whole."]}, "run_times": ["a search for a fragment's layers with the learned potential PET-MAD (138 atoms): 4,027 s on 16 vCPUs (AMD EPYC).", "anneals by molecular dynamics, and relaxations with a learned potential, and not DFT (90 atoms): 60 s on one shared H100.", "relaxations with a learned potential, and not DFT, 2 runs (90 to 97 atoms): 2 to 5 s each on one shared H100.", "rev-vdW-DF2 relaxation of a slab in our DFT code, 8 runs (90 to 97 atoms): 120 to 1,872 s each on 16 vCPUs (AMD EPYC, Intel Xeon).", "rev-vdW-DF2 single point on a slab in our DFT code, with a search for lower electronic states, 5 runs (90 to 97 atoms): 32 to 1,737 s each on 16 vCPUs (AMD EPYC, Intel Xeon).", "a search for a fragment's poses with the learned potential PET-MAD (73 atoms): 2,243 s on 16 vCPUs (Intel Xeon).", "a search for a fragment's poses among spectators with the learned potential PET-MAD (97 atoms): 1,065 s on 16 vCPUs (AMD EPYC).", "r²SCAN+rVV10 single point on a slab in our DFT code, with a search for lower electronic states, 3 runs (90 to 97 atoms): 385 to 5,542 s each on 16 vCPUs (AMD EPYC, Intel Xeon).", "optB88-vdW single point on a slab in our DFT code, with a search for lower electronic states, 3 runs (90 to 97 atoms): 53 to 683 s each on 16 vCPUs (AMD EPYC, Intel Xeon).", "RPBE single point on a slab in our DFT code, with a search for lower electronic states, 3 runs (90 to 97 atoms): 56 to 894 s each on 16 vCPUs (AMD EPYC, Intel Xeon).", "rev-vdW-DF2 force constants of an adsorbate by finite differences in our DFT code, 2 runs (97 atoms): 403 to 505 s each on 16 vCPUs (Intel Xeon).", "rev-vdW-DF2 relaxation with a molecule's height held in our DFT code, with the learned potential PET-MAD choosing the steps, 2 runs (97 atoms): 322 to 332 s each on 16 vCPUs (AMD EPYC)."]}